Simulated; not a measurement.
{"material": "HfO2 with Y on 6.25% of the cation sites and H on 3.12% of the anion sites, stress-free", "wanted": "its permittivity, stiffness and piezoelectric constants", "series": ["HfO2 with 2 Y on cation sites and 2 X on anion sites, in a cell of 32 formula units, stress-free: the element X changes", "Fluorite oxides with 2 Y on cation sites and 2 H on anion sites, in a cell of 32 formula units, stress-free: the host changes", "HfO2 with 2 X on cation sites and 2 H on anion sites, in a cell of 32 formula units, stress-free: the element X changes", "HfO2 with n Y on cation sites and n H on anion sites, in a cell of 32 formula units, stress-free: the number n changes"], "method": "Plane-wave PAW DFT in our DFT code, at 0 K, in a neutral periodic cell of 32 formula units, Hf30Y2O62H2, with a smooth cutoff centred at 570 eV (510 in HSE06). Structures were searched with the learned potential PET-MAD, and relaxed on the forces of r²SCAN+rVV10. The cations are in one fixed quasi-random arrangement. Vacancies and guest anions are on the lowest sites that a search of each stress-free phase found. The search for the tetragonal phase leans against forms in which Hf and Zr lose their eighth bond, so such a form can lie lower. The cell's edges are relaxed and its angles held, but for the monoclinic one. Values in r²SCAN, PBEsol, LDA and HSE06 are each relaxed again in that functional, on its own lattice. Gaps are between the last filled and the first empty level on four k-points that include Γ, after a search for lower electronic states. Optical permittivities and Born charges are by perturbation theory, on k-points that our DFT code refines. The ions' harmonic response, the stiffness and the Berry phases are by finite differences on the k-point (¼, ¼, ¼), and in HSE06 on those four points.", "definitions": "Permittivities are relative and at fixed strain, stiffnesses are at fixed field, and piezoelectric constants are the proper ones. All are those of one domain, with no part from moving walls, hopping defects or a change of phase. Axes 1, 2 and 3 are x, y and z, which lie along or near each cell's a, b and c. In the polar phase a is the long axis, and c points along the polarisation as counted from the fluorite structure. The tetragonal phase has a cell like the fluorite's, and its fourfold axis is that of its largest shift, which is usually a. d33f is along c, with the plane across it clamped. A mean is a third of the trace. The effective polar frequency is that at which one vibration with all the Born charges' strength would give the ions' part of the permittivity. The shifts are means along axis 3, for a field or a strain along it, and linearity is tested only there. Coordinations are Hoppe's effective ones.", "known_errors": ["Mean errors of r²SCAN+rVV10 against measurements at room temperature, with marks that were set beforehand: monoclinic and polar fluorites' static permittivity, 17% on 4 values (mark 25%); bulk yttria-stabilised zirconia's static permittivity, 21% on 4 values (mark 20%) and 44% on 1 change with doping, which misses; doped tetragonal and cubic films' static permittivity, 41% on 6 values (mark 25%), which misses; yttria-stabilised zirconia's optical permittivity, 9% on 1 value (mark 10%).", "For HfO2 and its alloys alone, the sizes were off by these amounts: static permittivity −31 to +145% (8 values).", "For ZrO2 and its alloys alone, the sizes were off by these amounts: static permittivity −11 to +27% (6 values); optical permittivity +9% (1 value).", "Laboratories differ by up to about half on these permittivities. Stiffnesses, piezoelectric constants, strained films and uncompensated vacancies weren't checked against measurements.", "Against denser k-meshes, in one or two doped cells, the semilocal permittivities, stiffnesses and e33 moved by 0.2% at most, and the shears' e by under 2%, but the one k-point splits tetragonal HfO2's two equal principal values by up to 6%.", "In 16 polar cells VASP, along our DFT code's patterns of shifts, differed on average by 2.9% in the ions' part of ε33, 3.7% in e33 and 0.6% in C33.", "In 3 doped hafnias, the standard deviation between two or three quasi-random arrangements was 0 to 2% in the monoclinic phase's mean static permittivity, 1 to 5% in the polar one's, 18 to 39% in the tetragonal one's and 7 to 43% in e33.", "In 5 doped zirconias, the standard deviation between two or three quasi-random arrangements was 0 to 1% in the monoclinic phase's mean static permittivity, 1 to 10% in the polar one's, 2 to 7% in the tetragonal one's and 3 to 32% in e33."], "doubts": ["Some of these results are doubtful; see the notes after them."], "phases": {"polar orthorhombic (Pca2₁)": {"mean_static_permittivity": {"r²SCAN+rVV10": 20.8, "r²SCAN": 21.4, "PBEsol": 22.1, "LDA": 20.9, "HSE06": 20.6}, "static_permittivity_11_22_33": {"r²SCAN+rVV10": [18.4, 22.0, 21.9], "r²SCAN": [18.9, 22.9, 22.6], "PBEsol": [19.5, 23.8, 22.8], "LDA": [18.6, 22.6, 21.5], "HSE06": [18.1, 21.9, 21.9]}, "mean_optical_permittivity": {"r²SCAN+rVV10": 4.7, "r²SCAN": 4.68, "PBEsol": 5.11, "LDA": 5.13, "HSE06": 4.4}, "e33_C_per_m2": {"r²SCAN+rVV10": -1.35, "r²SCAN": -1.22, "PBEsol": -1.28, "LDA": -1.42, "HSE06": -1.21}, "e31_C_per_m2": {"r²SCAN+rVV10": -1.43, "r²SCAN": -1.67, "PBEsol": -1.39, "LDA": -1.12, "HSE06": -1.69}, "e32_C_per_m2": {"r²SCAN+rVV10": -1.41, "r²SCAN": -1.4, "PBEsol": -1.35, "LDA": -1.32, "HSE06": -1.35}, "e15_C_per_m2": {"r²SCAN+rVV10": -0.19, "r²SCAN": -0.25, "PBEsol": -0.19, "LDA": -0.12, "HSE06": -0.27}, "e24_C_per_m2": {"r²SCAN+rVV10": 0.59, "r²SCAN": 0.58, "PBEsol": 0.63, "LDA": 0.66, "HSE06": 0.49}, "d33_pm_per_V": {"r²SCAN+rVV10": -2.1, "r²SCAN": -1.6, "PBEsol": -2.0, "LDA": -2.6, "HSE06": -1.6}, "d31_pm_per_V": {"r²SCAN+rVV10": -2.2, "r²SCAN": -3.4, "PBEsol": -2.3, "LDA": -1.1, "HSE06": -3.6}, "d32_pm_per_V": {"r²SCAN+rVV10": -1.9, "r²SCAN": -1.8, "PBEsol": -1.9, "LDA": -1.9, "HSE06": -1.6}, "d15_pm_per_V": {"r²SCAN+rVV10": -2.1, "r²SCAN": -3.0, "PBEsol": -2.2, "LDA": -1.2, "HSE06": -3.2}, "d24_pm_per_V": {"r²SCAN+rVV10": 6.2, "r²SCAN": 6.2, "PBEsol": 7.2, "LDA": 7.2, "HSE06": 5.2}, "d33f_pm_per_V": {"r²SCAN+rVV10": -3.43, "r²SCAN": -3.09, "PBEsol": -3.41, "LDA": -3.64, "HSE06": -3.03}, "C11_C22_C33_GPa": {"r²SCAN+rVV10": [391, 403, 394], "r²SCAN": [370, 401, 396], "PBEsol": [374, 385, 378], "LDA": [409, 404, 391], "HSE06": [364, 407, 402]}, "C23_C13_C12_GPa": {"r²SCAN+rVV10": [132, 116, 153], "r²SCAN": [130, 108, 142], "PBEsol": [129, 115, 148], "LDA": [138, 132, 167], "HSE06": [131, 104, 139]}, "C44_C55_C66_GPa": {"r²SCAN+rVV10": [95, 92, 131], "r²SCAN": [93, 86, 126], "PBEsol": [87, 85, 123], "LDA": [92, 94, 133], "HSE06": [95, 85, 126]}, "Hill_bulk_and_shear_moduli_GPa": {"r²SCAN+rVV10": [221, 114], "r²SCAN": [214, 111], "PBEsol": [213, 107], "LDA": [230, 113], "HSE06": [213, 112]}, "gap_eV": {"r²SCAN+rVV10": 4.82, "r²SCAN": 4.84, "PBEsol": 4.25, "LDA": 4.23, "HSE06": 5.98}, "lattice_constants_A": {"r²SCAN+rVV10": [5.24, 5.032, 5.065], "r²SCAN": [5.256, 5.044, 5.08], "PBEsol": [5.236, 5.031, 5.062], "LDA": [5.189, 4.991, 5.018], "HSE06": [5.253, 5.048, 5.082]}, "what_explains_them_in_r²SCAN+rVV10": {"volume_per_cation_site_A3": 33.38, "density_g_per_cm3": 10.145, "by_element": {"Y": {"coordination": 6.9, "bond_A": 2.252, "bader_charge_e": 2.23, "mean_born_charge_e": 3.89, "shift_against_O_pm_per_MV_per_cm": 0.89, "shift_against_O_pm_per_percent_of_strain": -1.69}, "Hf": {"coordination": 6.8, "bond_A": 2.129, "bader_charge_e": 2.72, "mean_born_charge_e": 5.17, "shift_against_O_pm_per_MV_per_cm": 0.69, "shift_against_O_pm_per_percent_of_strain": -0.94}, "O": {"coordination": 3.4, "bond_A": 2.133, "bader_charge_e": -1.37, "mean_born_charge_e": -2.6}, "H": {"coordination": 3.0, "bond_A": 2.136, "bader_charge_e": -0.66, "mean_born_charge_e": -0.94, "shift_against_O_pm_per_MV_per_cm": -0.56, "shift_against_O_pm_per_percent_of_strain": 1.13}}, "largest_shear_stress_that_the_held_shape_leaves_GPa": 0.5, "anions'_mean_polar_shift_A": 0.279, "vacancies'_and_guest_anions'_sites": [{"what": "H", "bonded_sites": ["Hf", "Hf", "Y"], "nearest_dopant_A": 2.0}, {"what": "H", "bonded_sites": ["Hf", "Hf", "Y"], "nearest_dopant_A": 2.0}], "effective_polar_frequency_per_cm": 316, "ions'_part_of_the_permittivity_33": {"linear": 17.2, "between fields of ±1 MV/cm": 17.3}, "with_the_ions_clamped": {"e33_C_per_m2": 0.58, "C33_GPa": 441}, "ions'_part_of_e33_C_per_m2": {"linear": -1.93, "between strains of ±0.5%": -1.93}}}, "tetragonal (P4₂/nmc)": {"mean_static_permittivity": {"r²SCAN+rVV10": 69.7, "PBEsol": 69.9, "LDA": 46.1}, "static_permittivity's_principal_values": {"r²SCAN+rVV10": [18.5, 79.2, 111.3], "PBEsol": [19.8, 82.6, 107.2], "LDA": [20.1, 54.9, 63.3]}, "mean_optical_permittivity": {"r²SCAN+rVV10": 4.75, "PBEsol": 5.17, "LDA": 5.21}, "Hill_bulk_and_shear_moduli_GPa": {"r²SCAN+rVV10": [184, 64]}, "gap_eV": {"r²SCAN+rVV10": 4.89, "PBEsol": 4.23, "LDA": 4.12}, "lattice_constants_A": {"r²SCAN+rVV10": [5.171, 5.059, 5.069], "PBEsol": [5.16, 5.056, 5.066], "LDA": [5.094, 5.014, 5.025]}, "share_of_Hf_and_Zr_with_eight_bonds_of_those_that_vacancies_allow": {"r²SCAN+rVV10": 0.93, "PBEsol": 0.93, "LDA": 0.97}, "no_value": {"r²SCAN": "It relaxed to a structure nearer to the polar phase. It ended 0.08 Å rms from the pure polar phase, with 0 atoms over 0.7 Å from its sites, and 5% of the way to another variant of it.", "HSE06": "It relaxed to a structure nearer to the polar phase. It ended 0.09 Å rms from the pure polar phase, with 0 atoms over 0.7 Å from its sites, and 7% of the way to the tetragonal phase."}, "what_explains_them_in_r²SCAN+rVV10": {"volume_per_cation_site_A3": 33.15, "density_g_per_cm3": 10.218, "by_element": {"Y": {"coordination": 7.6, "bond_A": 2.292, "bader_charge_e": 2.25, "mean_born_charge_e": 3.91, "shift_against_O_pm_per_MV_per_cm": 14.13}, "Hf": {"coordination": 6.7, "bond_A": 2.136, "bader_charge_e": 2.73, "mean_born_charge_e": 5.25, "shift_against_O_pm_per_MV_per_cm": 14.96}, "O": {"coordination": 3.4, "bond_A": 2.145, "bader_charge_e": -1.37, "mean_born_charge_e": -2.64}, "H": {"coordination": 2.7, "bond_A": 2.104, "bader_charge_e": -0.63, "mean_born_charge_e": -0.95, "shift_against_O_pm_per_MV_per_cm": -8.26}}, "largest_shear_stress_that_the_held_shape_leaves_GPa": 0.2, "anions'_mean_tetragonal_shift_along_a_b_c_A": [0.25, 0.01, 0.05], "vacancies'_and_guest_anions'_sites": [{"what": "H", "bonded_sites": ["Hf", "Hf", "Hf", "Y"], "nearest_dopant_A": 2.1}, {"what": "H", "bonded_sites": ["Hf", "Hf", "Hf", "Hf"], "nearest_dopant_A": 4.0}], "effective_polar_frequency_per_cm": 158, "ions'_part_of_the_permittivity_33": {"linear": 94.0, "between fields of ±1 MV/cm": 344.2}}}, "monoclinic (P2₁/c)": {"mean_static_permittivity": {"r²SCAN+rVV10": 16.9, "r²SCAN": 17.3, "PBEsol": 17.8, "LDA": 17.0, "HSE06": 16.6}, "static_permittivity's_principal_values": {"r²SCAN+rVV10": [14.1, 17.6, 19.0], "r²SCAN": [14.5, 17.9, 19.4], "PBEsol": [14.8, 18.4, 20.1], "LDA": [14.1, 17.7, 19.2], "HSE06": [14.2, 17.2, 18.6]}, "mean_optical_permittivity": {"r²SCAN+rVV10": 4.54, "r²SCAN": 4.51, "PBEsol": 4.91, "LDA": 4.94, "HSE06": 4.24}, "Hill_bulk_and_shear_moduli_GPa": {"r²SCAN+rVV10": [198, 99]}, "gap_eV": {"r²SCAN+rVV10": 4.7, "r²SCAN": 4.73, "PBEsol": 4.11, "LDA": 4.07, "HSE06": 5.86}, "lattice_constants_A": {"r²SCAN+rVV10": [5.288, 5.115, 5.182], "r²SCAN": [5.314, 5.135, 5.183], "PBEsol": [5.291, 5.118, 5.177], "LDA": [5.237, 5.072, 5.141], "HSE06": [5.318, 5.146, 5.177]}, "what_explains_them_in_r²SCAN+rVV10": {"angles_deg": [90.0, 90.0, 99.2], "volume_per_cation_site_A3": 34.59, "density_g_per_cm3": 9.792, "by_element": {"Y": {"coordination": 6.9, "bond_A": 2.237, "bader_charge_e": 2.21, "mean_born_charge_e": 3.83, "shift_against_O_pm_per_MV_per_cm": 0.48}, "Hf": {"coordination": 6.7, "bond_A": 2.124, "bader_charge_e": 2.72, "mean_born_charge_e": 5.1, "shift_against_O_pm_per_MV_per_cm": 0.5}, "O": {"coordination": 3.4, "bond_A": 2.131, "bader_charge_e": -1.36, "mean_born_charge_e": -2.56}, "H": {"coordination": 2.9, "bond_A": 2.115, "bader_charge_e": -0.64, "mean_born_charge_e": -0.89, "shift_against_O_pm_per_MV_per_cm": 0.01}}, "vacancies'_and_guest_anions'_sites": [{"what": "H", "bonded_sites": ["Hf", "Hf", "Y"], "nearest_dopant_A": 2.0}, {"what": "H", "bonded_sites": ["Hf", "Hf", "Y"], "nearest_dopant_A": 2.0}], "effective_polar_frequency_per_cm": 353, "ions'_part_of_the_permittivity_33": {"linear": 13.0, "between fields of ±1 MV/cm": 13.0}}}}, "changes": {"from": "HfO2, stress-free", "the polar phase's mean static permittivity": {"r²SCAN+rVV10": -0.1, "r²SCAN": -0.2, "PBEsol": -0.2, "LDA": -0.2, "HSE06": -0.2, "methods_agree_on_the_sign": "too close to tell"}, "the polar phase's e33, in C/m²": {"r²SCAN+rVV10": 0.05, "r²SCAN": 0.05, "PBEsol": 0.06, "LDA": 0.05, "HSE06": 0.09, "methods_agree_on_the_sign": "yes"}, "the polar phase's d33 with its plane clamped, in pm/V": {"r²SCAN+rVV10": -0.01, "r²SCAN": 0.01, "PBEsol": 0.01, "LDA": 0.0, "HSE06": 0.08, "methods_agree_on_the_sign": "too close to tell"}, "the tetragonal phase's mean static permittivity": {"r²SCAN+rVV10": -9.9, "PBEsol": -15.5, "LDA": -10.1, "methods_agree_on_the_sign": "yes"}, "the monoclinic phase's mean static permittivity": {"r²SCAN+rVV10": -0.4, "r²SCAN": -0.3, "PBEsol": -0.4, "LDA": -0.5, "HSE06": -0.4, "methods_agree_on_the_sign": "yes"}}, "r²SCAN+rVV10_structure_of_the_polar_phase": {"cell_A": [[10.48, 0.0, 0.0], [0.0, 10.063, 0.0], [0.0, 0.0, 10.13]], "fractional_positions": {"Y": "0.9874 0.9939 0.9955; 0.7614 0.4922 0.7474", "Hf": "0.9845 0.9902 0.5006; 0.0169 0.7564 0.7491; 0.0171 0.7583 0.2491; 0.9831 0.4907 0.9984; 0.9831 0.4915 0.4995; 0.0142 0.2599 0.7485; 0.0148 0.2641 0.2567; 0.7658 0.9902 0.7467; 0.7682 0.9925 0.2508; 0.7359 0.7645 0.0071; 0.7349 0.7594 0.4975; 0.7669 0.4918 0.2491; 0.7332 0.2584 0.9997; 0.7327 0.2562 0.4990; 0.4824 0.9916 0.0003; 0.4829 0.9899 0.4997; 0.5107 0.7618 0.7495; 0.5159 0.7588 0.2495; 0.4860 0.4914 0.0020; 0.4853 0.4882 0.5017; 0.5159 0.2555 0.7497; 0.5170 0.2577 0.2504; 0.2627 0.9897 0.7519; 0.2657 0.9901 0.2516; 0.2339 0.7563 0.0001; 0.2333 0.7568 0.4996; 0.2671 0.4903 0.7489; 0.2678 0.4912 0.2510; 0.2390 0.2635 0.9997; 0.2343 0.2570 0.4997", "O": "0.8606 0.8511 0.8711; 0.8836 0.8522 0.6236; 0.8687 0.8555 0.3754; 0.8777 0.8483 0.1288; 0.9367 0.5925 0.8238; 0.8208 0.5921 0.5560; 0.9365 0.5866 0.3137; 0.8123 0.5864 0.0629; 0.8727 0.3453 0.8787; 0.8840 0.3515 0.6207; 0.8671 0.3539 0.3744; 0.8861 0.3558 0.1265; 0.9304 0.0882 0.8009; 0.8132 0.0841 0.5613; 0.9372 0.0891 0.3161; 0.8144 0.0956 0.0760; 0.6141 0.8888 0.8765; 0.6316 0.8902 0.6258; 0.6159 0.8935 0.3757; 0.6321 0.8984 0.1265; 0.5744 0.6519 0.5816; 0.6843 0.6616 0.3166; 0.5673 0.6616 0.0682; 0.6110 0.3889 0.8780; 0.6263 0.3845 0.6198; 0.6182 0.3953 0.3733; 0.6344 0.3941 0.1256; 0.6809 0.1558 0.8216; 0.5668 0.1534 0.5718; 0.6823 0.1597 0.3199; 0.5622 0.1603 0.0701; 0.3659 0.8545 0.8750; 0.3823 0.8538 0.6254; 0.3668 0.8533 0.3751; 0.3846 0.8563 0.1246; 0.4411 0.5886 0.8204; 0.3203 0.5898 0.5706; 0.4354 0.5895 0.3208; 0.3174 0.5881 0.0708; 0.3655 0.3552 0.8749; 0.3819 0.3522 0.6249; 0.3678 0.3547 0.3751; 0.3851 0.3553 0.1254; 0.4291 0.0890 0.8211; 0.3150 0.0884 0.5713; 0.4329 0.0893 0.3210; 0.3092 0.0898 0.0702; 0.1216 0.8847 0.8697; 0.1334 0.8944 0.6228; 0.1174 0.8941 0.3754; 0.1379 0.8897 0.1281; 0.1872 0.6558 0.8195; 0.0694 0.6577 0.5705; 0.1846 0.6586 0.3210; 0.0675 0.6578 0.0705; 0.1188 0.3934 0.8763; 0.1345 0.3933 0.6260; 0.1184 0.3957 0.3766; 0.1349 0.3887 0.1266; 0.1743 0.1522 0.8338; 0.0675 0.1603 0.5669; 0.1831 0.1610 0.3167", "H": "0.6785 0.6718 0.8310; 0.0694 0.1729 0.0814"}}, "notes_on_the_results": {"doubts": ["The tetragonal phase's ions don't respond linearly to fields of ±1 MV/cm in r²SCAN+rVV10, so its linear values may hold only for much smaller ones."]}, "run_times": ["one phase's search with PET-MAD, and its r²SCAN+rVV10 relaxations in our DFT code, 6 runs (96 atoms): 659 to 4,950 s each on 8 vCPUs (AMD EPYC, Intel Xeon).", "r²SCAN+rVV10 relaxations and responses to fields and strains, for 3 phases, in our DFT code (96 atoms): 5,169 s on 16 vCPUs (Intel Xeon 6975P-C).", "the phases relaxed again in r²SCAN, in our DFT code, with steps from PET-MAD (96 atoms): 350 s on 8 vCPUs (Intel Xeon).", "r²SCAN relaxations and responses to fields and strains, for 2 phases, in our DFT code (96 atoms): 2,183 s on 16 vCPUs (AMD EPYC 9755).", "the phases relaxed again in PBEsol, in our DFT code, with steps from PET-MAD (96 atoms): 197 s on 8 vCPUs (Intel Xeon).", "PBEsol relaxations and responses to fields and strains, for 3 phases, in our DFT code (96 atoms): 2,328 s on 16 vCPUs (Intel Xeon).", "the phases relaxed again in LDA, in our DFT code, with steps from PET-MAD (96 atoms): 217 s on 8 vCPUs (Intel Xeon).", "LDA relaxations and responses to fields and strains, for 3 phases, in our DFT code (96 atoms): 1,993 s on 16 vCPUs (AMD EPYC 9755).", "HSE06 relaxations and responses to fields and strains, for 3 phases, in our DFT code (96 atoms): 497 s on one H100."]}